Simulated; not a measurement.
{"material": "amorphous Ge₀.₇Hf₀.₃O₁.₇₁N₀.₁₉ on InP", "family": "amorphous insulators on silicon, germanium and other cubic channels", "design": {"channel": "InP", "host": "Ge", "guest": "Hf", "share": 0.3, "nitrogen": 0.1}, "what": "one periodic stack of amorphous Ge₀.₇Hf₀.₃O₁.₇₁N₀.₁₉ and InP(001), with two interfaces", "formula": "Hf16In48Ge37N12O100P40", "method": "A stack is periodic, with two abrupt interfaces on InP(001), and has no native oxide, interlayer, hydrogen or fixed charge. Both of the channel's faces end in In. The insulator has just enough extra anions to take the electrons of the faces' cut bonds. The insulator was melted and quenched between the faces by the learned potential PET-MAD, with every mass set to 25 u, under restraints that keep the channel whole, its back bonds free of anions, the anions apart and the film unpolarised. Then r²SCAN relaxed it for up to about eight steps at one k-point, with the channel's inner planes held, and lined up the two sides by the potentials at their atoms. The insulator's edges are medians over 6 cells of the glass alone, which PET-MAD quenched and r²SCAN relaxed. They are from PBE0 with 1/ε∞ of exact exchange, in one snapshot of PET-MAD's zero-point and 300 K vibrations. The channel's edges are HSE06's at r²SCAN's lattice, with the valence edge raised as spin–orbit coupling raises r²SCAN's. The code is our DFT code, but for the channel's lattice and spin–orbit shift and the glass's ε∞, which are VASP's.", "check_against_measurements": {"summary": "This method failed its check, against internal photoemission from one group on 12 channels and photoemission from seven groups on silicon. Between channels, a change in the insulator's conduction edge over the channel's valence edge was 0.68 eV off (root mean square), where 0.5 was allowed and predicting no change gives 0.70. A change of insulator was 0.69 eV off for electrons, against 0.64, and 0.87 for holes, against 0.92. Without silica, both were about twice as far off as predicting no change. Against internal photoemission, the conduction edges of insulators other than silica lay 0.5 eV too low on silicon, on average, and 0.5 eV too high on germanium. Barriers for holes were 0.7 eV too high on average, and Al₂O₃'s and HfO₂'s on silicon 0.9 to 2.3 eV too high. Nine of the alloy channels weren't compared, SiGe among them. The channel's gap, which the barrier for electrons subtracts, is unchecked, as are the density, the permittivity and the bonds.", "properties": {}}, "caveats": ["The potential feels no long-range field, and it sets where the ions near the interface end up, and so the interface's dipole. Melting eight pairs again in r²SCAN moved their mean barriers by up to 0.7 eV, and the standard errors leave that out.", "A stack has a gap if r²SCAN gives it over 0.3 eV at its one k-point. The others are averaged in, and the mean is unsound if they are the majority.", "By our own rule, a cell is partly crystallised if its cations' strongest Bragg peak is over half a perfect crystal's. Glassy ones have 0.15 to 0.4 of it, and some lie between.", "The hybrid's gaps of these glasses can miss those of real films by about 2 eV either way. Silica's is 9.9 eV against a measured 8.9 (Afanas'ev and Stesmans, 2000)."], "this_stack": {"electron_barrier_ev": 2.072, "hole_barrier_ev": 2.025, "r2scan_gap_at_one_k_point_ev": 0.062}, "mean_of_all_stacks": {"electron_barrier_ev": 1.763, "hole_barrier_ev": 2.338, "percent_with_a_gap": 60.0}, "partly_crystallised": false, "strongest_bragg_peak_of_the_cations": 0.174, "mean_atom_of_the_channel_faces": {"bonds_to_insulator_anions": 2.812, "bonds_to_insulator_cations": 0.438, "bonds_along_the_face": 0.0, "share_with_under_four_bonds": 0.0}, "largest_force_left_ev_angstrom": 0.129, "quench_ps": 13.8, "structure_from_learned_potential": {"lattice_angstrom": [[11.81, 0.0, 0.0], [0.0, 11.81, 0.0], [0.0, 0.0, 33.283]], "sites_fractional": [["In", 0.027, 0.0186, 0.4426], ["In", 0.2721, 0.2584, 0.4473], ["In", 0.0171, 0.4985, 0.4387], ["In", 0.269, 0.7459, 0.4409], ["In", 0.4923, 0.9805, 0.4482], ["In", 0.7744, 0.2524, 0.4518], ["In", 0.5129, 0.5094, 0.4374], ["In", 0.7622, 0.7549, 0.4521], ["P", 0.1385, 0.3672, 0.3976], ["P", 0.3856, 0.1232, 0.4023], ["P", 0.1362, 0.8768, 0.4013], ["P", 0.3836, 0.6278, 0.3931], ["P", 0.644, 0.3755, 0.4001], ["P", 0.8824, 0.1292, 0.4007], ["P", 0.6356, 0.8772, 0.4026], ["P", 0.8799, 0.63, 0.4022], ["In", 0.0031, 0.2525, 0.355], ["In", 0.257, 0.0065, 0.3559], ["In", 0.0034, 0.7534, 0.3566], ["In", 0.2518, 0.5012, 0.3542], ["In", 0.508, 0.2549, 0.3574], ["In", 0.7525, 0.0045, 0.3569], ["In", 0.5113, 0.7595, 0.3551], ["In", 0.7554, 0.5057, 0.3556], ["P", 0.125, 0.125, 0.3105], ["P", 0.375, 0.375, 0.3105], ["P", 0.125, 0.625, 0.3105], ["P", 0.375, 0.875, 0.3105], ["P", 0.625, 0.125, 0.3105], ["P", 0.875, 0.375, 0.3105], ["P", 0.625, 0.625, 0.3105], ["P", 0.875, 0.875, 0.3105], ["In", 0.0, 0.0, 0.2661], ["In", 0.25, 0.25, 0.2661], ["In", 0.0, 0.5, 0.2661], ["In", 0.25, 0.75, 0.2661], ["In", 0.5, 0.0, 0.2661], ["In", 0.75, 0.25, 0.2661], ["In", 0.5, 0.5, 0.2661], ["In", 0.75, 0.75, 0.2661], ["P", 0.125, 0.375, 0.2218], ["P", 0.375, 0.125, 0.2218], ["P", 0.125, 0.875, 0.2218], ["P", 0.375, 0.625, 0.2218], ["P", 0.625, 0.375, 0.2218], ["P", 0.875, 0.125, 0.2218], ["P", 0.625, 0.875, 0.2218], ["P", 0.875, 0.625, 0.2218], ["In", 0.0, 0.25, 0.1774], ["In", 0.25, 0.0, 0.1774], ["In", 0.0, 0.75, 0.1774], ["In", 0.25, 0.5, 0.1774], ["In", 0.5, 0.25, 0.1774], ["In", 0.75, 0.0, 0.1774], ["In", 0.5, 0.75, 0.1774], ["In", 0.75, 0.5, 0.1774], ["P", 0.125, 0.125, 0.1331], ["P", 0.375, 0.375, 0.1331], ["P", 0.125, 0.625, 0.1331], ["P", 0.375, 0.875, 0.1331], ["P", 0.625, 0.125, 0.1331], ["P", 0.875, 0.375, 0.1331], ["P", 0.625, 0.625, 0.1331], ["P", 0.875, 0.875, 0.1331], ["In", 0.0015, 0.0002, 0.0892], ["In", 0.2525, 0.248, 0.0885], ["In", 0.9941, 0.5076, 0.0884], ["In", 0.2571, 0.7457, 0.0891], ["In", 0.5079, 0.9921, 0.0858], ["In", 0.7452, 0.2558, 0.09], ["In", 0.5012, 0.4996, 0.0859], ["In", 0.7458, 0.7539, 0.0877], ["P", 0.1348, 0.3891, 0.0476], ["P", 0.3747, 0.1187, 0.0437], ["P", 0.1288, 0.8699, 0.0476], ["P", 0.3834, 0.6318, 0.0407], ["P", 0.6319, 0.377, 0.0412], ["P", 0.8753, 0.1331, 0.0493], ["P", 0.6334, 0.8721, 0.0384], ["P", 0.8581, 0.6201, 0.0428], ["In", 0.9866, 0.2811, 0.0125], ["In", 0.2624, 0.9765, 0.0012], ["In", 0.9876, 0.7542, 0.0077], ["In", 0.2427, 0.5189, 0.9992], ["In", 0.4927, 0.2549, 0.0026], ["In", 0.7571, 0.0204, 0.9982], ["In", 0.5203, 0.7196, 0.9873], ["In", 0.7453, 0.4961, 0.9877], ["O", 0.7921, 0.598, 0.6791], ["Ge", 0.3407, 0.1777, 0.5552], ["Hf", 0.1327, 0.5551, 0.8349], ["O", 0.2398, 0.7247, 0.9228], ["O", 0.35, 0.4921, 0.7499], ["O", 0.4508, 0.3652, 0.8012], ["Ge", 0.3771, 0.7898, 0.5248], ["N", 0.255, 0.4924, 0.9366], ["O", 0.4849, 0.443, 0.5857], ["O", 0.7759, 0.8144, 0.7091], ["O", 0.3854, 0.0014, 0.9148], ["O", 0.6725, 0.0925, 0.807], ["O", 0.1531, 0.9951, 0.642], ["Ge", 0.6118, 0.1624, 0.5183], ["Ge", 0.1027, 0.674, 0.9301], ["Hf", 0.4829, 0.7823, 0.6689], ["Ge", 0.5219, 0.1097, 0.633], ["Ge", 0.3232, 0.6052, 0.9076], ["O", 0.0575, 0.8576, 0.5775], ["Ge", 0.7267, 0.0299, 0.5886], ["Ge", 0.1584, 0.7485, 0.5753], ["O", 0.4084, 0.7707, 0.7826], ["O", 0.7758, 0.4191, 0.8347], ["Hf", 0.4281, 0.5343, 0.6994], ["N", 0.6711, 0.0617, 0.6394], ["O", 0.5774, 0.6817, 0.4576], ["Ge", 0.1566, 0.2104, 0.6797], ["Hf", 0.7534, 0.2303, 0.8174], ["O", 0.1504, 0.6136, 0.4573], ["Hf", 0.6479, 0.9395, 0.8288], ["N", 0.647, 0.8679, 0.7734], ["N", 0.8618, 0.9759, 0.5684], ["O", 0.5615, 0.9054, 0.6944], ["O", 0.7766, 0.1633, 0.9561], ["Ge", 0.1512, 0.1591, 0.9322], ["O", 0.2371, 0.1186, 0.7222], ["O", 0.599, 0.2954, 0.8621], ["N", 0.2855, 0.8315, 0.5658], ["O", 0.3726, 0.4119, 0.6634], ["N", 0.2788, 0.6365, 0.6991], ["O", 0.9764, 0.331, 0.8823], ["O", 0.459, 0.2301, 0.7293], ["O", 0.9908, 0.813, 0.8506], ["Hf", 0.572, 0.7176, 0.779], ["O", 0.9098, 0.9324, 0.9845], ["Ge", 0.2189, 0.5632, 0.7419], ["O", 0.4232, 0.0753, 0.593], ["Ge", 0.451, 0.3077, 0.8486], ["O", 0.7699, 0.2786, 0.6867], ["O", 0.1676, 0.6795, 0.6218], ["O", 0.1639, 0.6319, 0.7843], ["O", 0.7337, 0.3949, 0.9219], ["O", 0.0395, 0.2409, 0.7115], ["Hf", 0.0218, 0.3453, 0.7573], ["O", 0.8637, 0.8916, 0.4763], ["Ge", 0.4368, 0.0501, 0.869], ["Ge", 0.4955, 0.9456, 0.9465], ["Ge", 0.8122, 0.5214, 0.7952], ["O", 0.6683, 0.3059, 0.7733], ["Ge", 0.6773, 0.4266, 0.875], ["N", 0.7512, 0.6482, 0.5048], ["O", 0.6526, 0.9187, 0.5643], ["O", 0.7913, 0.684, 0.8886], ["O", 0.7791, 0.1115, 0.4976], ["Hf", 0.8792, 0.2861, 0.9258], ["O", 0.0917, 0.6222, 0.9801], ["O", 0.6512, 0.7586, 0.6327], ["O", 0.5696, 0.439, 0.7234], ["O", 0.0253, 0.2494, 0.5385], ["Ge", 0.7881, 0.741, 0.6634], ["Ge", 0.8638, 0.998, 0.5134], ["O", 0.5339, 0.5083, 0.5042], ["Ge", 0.8124, 0.5915, 0.5494], ["O", 0.692, 0.5947, 0.7829], ["Hf", 0.4105, 0.3949, 0.5205], ["Hf", 0.1173, 0.0535, 0.7693], ["O", 0.2837, 0.5796, 0.8576], ["O", 0.4119, 0.0703, 0.6682], ["O", 0.7997, 0.9358, 0.8504], ["O", 0.5838, 0.8335, 0.9329], ["O", 0.6544, 0.6251, 0.9605], ["Ge", 0.9696, 0.3757, 0.5192], ["O", 0.673, 0.1538, 0.5666], ["O", 0.3916, 0.3914, 0.9867], ["O", 0.431, 0.0026, 0.7523], ["O", 0.7329, 0.0607, 0.7219], ["O", 0.7831, 0.206, 0.8791], ["Ge", 0.3698, 0.9091, 0.7871], ["O", 0.8649, 0.4467, 0.753], ["O", 0.596, 0.7668, 0.8433], ["O", 0.0198, 0.9953, 0.7288], ["Ge", 0.3404, 0.3626, 0.9372], ["O", 0.8994, 0.3666, 0.4723], ["O", 0.8832, 0.6951, 0.5762], ["O", 0.3135, 0.2885, 0.5915], ["O", 0.3165, 0.8374, 0.6601], ["O", 0.2709, 0.2328, 0.9491], ["O", 0.2831, 0.4893, 0.5356], ["Ge", 0.1894, 0.5721, 0.5078], ["Hf", 0.6452, 0.172, 0.918], ["N", 0.2244, 0.0774, 0.5571], ["O", 0.1062, 0.6526, 0.5406], ["O", 0.2305, 0.9483, 0.7921], ["O", 0.8835, 0.3867, 0.977], ["O", 0.0913, 0.8023, 0.6913], ["N", 0.5149, 0.7335, 0.5439], ["Ge", 0.1206, 0.1375, 0.5216], ["O", 0.478, 0.2351, 0.5397], ["Ge", 0.7745, 0.1299, 0.6766], ["N", 0.8922, 0.8339, 0.6416], ["Ge", 0.5984, 0.6428, 0.5088], ["Ge", 0.5313, 0.3292, 0.7581], ["O", 0.5169, 0.2567, 0.9401], ["O", 0.0147, 0.0493, 0.8228], ["O", 0.9026, 0.0788, 0.6594], ["O", 0.026, 0.2222, 0.9536], ["Ge", 0.4194, 0.3464, 0.6208], ["O", 0.9607, 0.0117, 0.9029], ["Ge", 0.5788, 0.8109, 0.5861], ["O", 0.1531, 0.1695, 0.8804], ["O", 0.8853, 0.4602, 0.5519], ["O", 0.6747, 0.582, 0.5752], ["Ge", 0.9144, 0.8376, 0.5886], ["Ge", 0.6815, 0.9211, 0.7246], ["O", 0.1269, 0.2166, 0.7851], ["O", 0.3891, 0.1728, 0.8469], ["Ge", 0.2039, 0.7361, 0.6692], ["N", 0.0392, 0.6096, 0.8867], ["O", 0.9214, 0.6021, 0.8184], ["O", 0.5902, 0.5387, 0.8712], ["O", 0.6474, 0.451, 0.6467], ["O", 0.4565, 0.6552, 0.9219], ["O", 0.5836, 0.0476, 0.8809], ["O", 0.472, 0.8718, 0.6149], ["Ge", 0.0139, 0.9495, 0.9466], ["O", 0.3848, 0.3817, 0.886], ["O", 0.5924, 0.0496, 0.9631], ["Hf", 0.6202, 0.6905, 0.8973], ["O", 0.5276, 0.2554, 0.6362], ["O", 0.9116, 0.2485, 0.7992], ["O", 0.3765, 0.8707, 0.4785], ["O", 0.0804, 0.4575, 0.4989], ["O", 0.4843, 0.6182, 0.6412], ["O", 0.6349, 0.2781, 0.4874], ["O", 0.0204, 0.7981, 0.943], ["O", 0.0878, 0.4019, 0.8163], ["O", 0.5262, 0.6777, 0.7187], ["O", 0.5438, 0.0417, 0.5014], ["Ge", 0.9437, 0.9526, 0.8543], ["Ge", 0.3862, 0.1053, 0.7188], ["Hf", 0.7313, 0.4412, 0.6967], ["O", 0.3885, 0.3929, 0.4607], ["Hf", 0.0492, 0.2386, 0.8404], ["Hf", 0.2932, 0.9604, 0.6092], ["O", 0.0121, 0.0296, 0.5069], ["O", 0.4499, 0.9482, 0.8314], ["O", 0.4092, 0.8836, 0.9833], ["O", 0.1162, 0.4595, 0.7319], ["Ge", 0.5802, 0.5347, 0.6118], ["N", 0.147, 0.0202, 0.9558], ["Ge", 0.9206, 0.6847, 0.8646], ["O", 0.2825, 0.2608, 0.5121], ["O", 0.3121, 0.6768, 0.4986], ["O", 0.1442, 0.1428, 0.4678], ["Hf", 0.0133, 0.9453, 0.6719]]}, "structure_after_r2scan": {"lattice_angstrom": [[11.81, 0.0, 0.0], [0.0, 11.81, 0.0], [0.0, 0.0, 33.283]], "sites_fractional": [["In", 0.014, 0.0067, 0.4447], ["In", 0.259, 0.2553, 0.4493], ["In", 0.0028, 0.4923, 0.4371], ["In", 0.2586, 0.7395, 0.44], ["In", 0.4791, 0.9733, 0.4483], ["In", 0.7647, 0.2389, 0.4523], ["In", 0.4975, 0.496, 0.4423], ["In", 0.7491, 0.7444, 0.4564], ["P", 0.131, 0.3637, 0.3977], ["P", 0.3774, 0.1222, 0.4032], ["P", 0.1289, 0.8741, 0.4008], ["P", 0.3793, 0.6206, 0.3941], ["P", 0.6335, 0.3728, 0.401], ["P", 0.8775, 0.1224, 0.4], ["P", 0.6285, 0.8722, 0.4044], ["P", 0.8675, 0.6283, 0.4029], ["In", 0.9985, 0.2472, 0.3552], ["In", 0.2525, 0.0037, 0.3565], ["In", 0.9973, 0.7486, 0.3575], ["In", 0.2473, 0.4969, 0.3548], ["In", 0.503, 0.2504, 0.358], ["In", 0.7464, 0.9982, 0.3576], ["In", 0.5069, 0.7541, 0.3564], ["In", 0.7486, 0.5004, 0.3563], ["P", 0.125, 0.125, 0.3105], ["P", 0.375, 0.375, 0.3105], ["P", 0.125, 0.625, 0.3105], ["P", 0.375, 0.875, 0.3105], ["P", 0.625, 0.125, 0.3105], ["P", 0.875, 0.375, 0.3105], ["P", 0.625, 0.625, 0.3105], ["P", 0.875, 0.875, 0.3105], ["In", 0.0, 0.0, 0.2661], ["In", 0.25, 0.25, 0.2661], ["In", 0.0, 0.5, 0.2661], ["In", 0.25, 0.75, 0.2661], ["In", 0.5, 0.0, 0.2661], ["In", 0.75, 0.25, 0.2661], ["In", 0.5, 0.5, 0.2661], ["In", 0.75, 0.75, 0.2661], ["P", 0.125, 0.375, 0.2218], ["P", 0.375, 0.125, 0.2218], ["P", 0.125, 0.875, 0.2218], ["P", 0.375, 0.625, 0.2218], ["P", 0.625, 0.375, 0.2218], ["P", 0.875, 0.125, 0.2218], ["P", 0.625, 0.875, 0.2218], ["P", 0.875, 0.625, 0.2218], ["In", 0.0, 0.25, 0.1774], ["In", 0.25, 0.0, 0.1774], ["In", 0.0, 0.75, 0.1774], ["In", 0.25, 0.5, 0.1774], ["In", 0.5, 0.25, 0.1774], ["In", 0.75, 0.0, 0.1774], ["In", 0.5, 0.75, 0.1774], ["In", 0.75, 0.5, 0.1774], ["P", 0.125, 0.125, 0.1331], ["P", 0.375, 0.375, 0.1331], ["P", 0.125, 0.625, 0.1331], ["P", 0.375, 0.875, 0.1331], ["P", 0.625, 0.125, 0.1331], ["P", 0.875, 0.375, 0.1331], ["P", 0.625, 0.625, 0.1331], ["P", 0.875, 0.875, 0.1331], ["In", 0.0003, 0.0007, 0.089], ["In", 0.2524, 0.2473, 0.0879], ["In", 0.9923, 0.5074, 0.0881], ["In", 0.2552, 0.7477, 0.0885], ["In", 0.5056, 0.9919, 0.085], ["In", 0.7448, 0.2558, 0.0894], ["In", 0.4996, 0.4996, 0.086], ["In", 0.745, 0.7537, 0.0873], ["P", 0.1293, 0.3856, 0.0471], ["P", 0.3697, 0.1153, 0.0419], ["P", 0.123, 0.868, 0.0464], ["P", 0.3775, 0.6284, 0.0404], ["P", 0.6277, 0.3767, 0.0408], ["P", 0.8724, 0.1307, 0.0482], ["P", 0.629, 0.8684, 0.0376], ["P", 0.8527, 0.6159, 0.0421], ["In", 0.9818, 0.2786, 0.0103], ["In", 0.2534, 0.9742, 0.9986], ["In", 0.9785, 0.7531, 0.0067], ["In", 0.2298, 0.5213, 0.9994], ["In", 0.4862, 0.2571, 0.0021], ["In", 0.7538, 0.0165, 0.9977], ["In", 0.5114, 0.713, 0.9864], ["In", 0.7394, 0.4924, 0.9858], ["O", 0.7707, 0.5799, 0.6745], ["Ge", 0.3194, 0.1776, 0.5565], ["Hf", 0.1152, 0.5424, 0.8325], ["O", 0.2248, 0.7171, 0.9195], ["O", 0.3329, 0.4876, 0.7471], ["O", 0.426, 0.3669, 0.8057], ["Ge", 0.3514, 0.7887, 0.5255], ["N", 0.2322, 0.4888, 0.9367], ["O", 0.4601, 0.4607, 0.5891], ["O", 0.7254, 0.7879, 0.7088], ["O", 0.3776, 0.9983, 0.9161], ["O", 0.7057, 0.0604, 0.8068], ["O", 0.114, 0.0264, 0.6479], ["Ge", 0.5834, 0.164, 0.5177], ["Ge", 0.0882, 0.6651, 0.928], ["Hf", 0.4123, 0.7751, 0.6758], ["Ge", 0.4933, 0.1112, 0.6344], ["Ge", 0.3065, 0.595, 0.9058], ["O", 0.032, 0.8529, 0.59], ["Ge", 0.6975, 0.0242, 0.5868], ["Ge", 0.1311, 0.7462, 0.5756], ["O", 0.3817, 0.7671, 0.7817], ["O", 0.7537, 0.4098, 0.8301], ["Hf", 0.4225, 0.5229, 0.698], ["N", 0.6404, 0.0618, 0.6369], ["O", 0.5619, 0.6741, 0.4595], ["Ge", 0.1361, 0.174, 0.6745], ["Hf", 0.7394, 0.2158, 0.816], ["O", 0.1355, 0.6101, 0.4544], ["Hf", 0.6305, 0.9277, 0.8297], ["N", 0.6133, 0.8609, 0.773], ["N", 0.8284, 0.9585, 0.566], ["O", 0.5198, 0.8906, 0.6929], ["O", 0.7736, 0.1572, 0.9548], ["Ge", 0.1378, 0.1497, 0.9285], ["O", 0.2069, 0.0923, 0.7209], ["O", 0.5874, 0.2857, 0.8627], ["N", 0.2545, 0.8355, 0.5649], ["O", 0.3372, 0.4115, 0.664], ["N", 0.259, 0.6492, 0.699], ["O", 0.9651, 0.3301, 0.8794], ["O", 0.408, 0.2358, 0.7323], ["O", 0.967, 0.8021, 0.8459], ["Hf", 0.5458, 0.7084, 0.7796], ["O", 0.9039, 0.9252, 0.984], ["Ge", 0.203, 0.5584, 0.7396], ["O", 0.395, 0.0744, 0.5945], ["Ge", 0.4385, 0.305, 0.8524], ["O", 0.7331, 0.2732, 0.6852], ["O", 0.1482, 0.659, 0.6178], ["O", 0.147, 0.6224, 0.7829], ["O", 0.7301, 0.3949, 0.9193], ["O", 0.0213, 0.226, 0.7061], ["Hf", 0.008, 0.332, 0.752], ["O", 0.8602, 0.8816, 0.4754], ["Ge", 0.4212, 0.0463, 0.8694], ["Ge", 0.4874, 0.936, 0.946], ["Ge", 0.793, 0.5143, 0.7925], ["O", 0.6236, 0.2612, 0.7764], ["Ge", 0.6658, 0.4187, 0.8732], ["N", 0.7256, 0.6523, 0.5124], ["O", 0.6075, 0.9184, 0.568], ["O", 0.7729, 0.66, 0.8845], ["O", 0.7719, 0.0992, 0.4935], ["Hf", 0.8711, 0.2836, 0.9238], ["O", 0.0799, 0.6209, 0.9794], ["O", 0.6271, 0.7165, 0.6237], ["O", 0.55, 0.427, 0.7303], ["O", 0.0047, 0.2475, 0.5371], ["Ge", 0.7561, 0.7251, 0.6627], ["Ge", 0.8515, 0.9892, 0.5127], ["O", 0.5087, 0.5062, 0.5084], ["Ge", 0.7882, 0.5813, 0.5546], ["O", 0.6754, 0.5915, 0.7798], ["Hf", 0.3792, 0.4014, 0.5279], ["Hf", 0.0859, 0.0371, 0.7688], ["O", 0.2654, 0.5628, 0.8563], ["O", 0.3875, 0.0714, 0.6703], ["O", 0.7726, 0.9046, 0.8591], ["O", 0.5673, 0.8208, 0.9302], ["O", 0.6428, 0.6176, 0.9588], ["Ge", 0.9496, 0.3744, 0.5182], ["O", 0.6615, 0.1506, 0.5624], ["O", 0.3748, 0.3841, 0.9859], ["O", 0.4089, 0.0043, 0.7551], ["O", 0.6952, 0.0453, 0.7185], ["O", 0.7757, 0.1998, 0.8774], ["Ge", 0.3462, 0.9055, 0.7884], ["O", 0.8345, 0.4359, 0.7489], ["O", 0.5752, 0.7549, 0.8421], ["O", 0.9874, 0.9764, 0.7279], ["Ge", 0.3146, 0.3593, 0.9382], ["O", 0.8838, 0.3613, 0.4705], ["O", 0.8713, 0.6816, 0.5801], ["O", 0.3038, 0.3052, 0.5862], ["O", 0.2553, 0.8443, 0.657], ["O", 0.2592, 0.2219, 0.9454], ["O", 0.2482, 0.495, 0.5375], ["Ge", 0.1625, 0.5778, 0.5066], ["Hf", 0.6402, 0.1596, 0.9173], ["N", 0.2, 0.0814, 0.56], ["O", 0.078, 0.672, 0.5349], ["O", 0.2053, 0.9413, 0.7921], ["O", 0.8772, 0.3835, 0.9754], ["O", 0.0397, 0.7839, 0.6819], ["N", 0.485, 0.7282, 0.5468], ["Ge", 0.103, 0.1393, 0.5214], ["O", 0.456, 0.2331, 0.5385], ["Ge", 0.7391, 0.1229, 0.6755], ["N", 0.8368, 0.8391, 0.6416], ["Ge", 0.5727, 0.6419, 0.5114], ["Ge", 0.4968, 0.3188, 0.7623], ["O", 0.5221, 0.2472, 0.9418], ["O", 0.9798, 0.038, 0.8209], ["O", 0.8694, 0.0756, 0.6591], ["O", 0.0179, 0.2183, 0.951], ["Ge", 0.399, 0.3575, 0.6222], ["O", 0.9472, 0.0018, 0.901], ["Ge", 0.5401, 0.8068, 0.5903], ["O", 0.1341, 0.1607, 0.8767], ["O", 0.8682, 0.454, 0.5519], ["O", 0.668, 0.533, 0.5817], ["Ge", 0.8819, 0.8279, 0.5906], ["Ge", 0.6407, 0.9061, 0.7227], ["O", 0.102, 0.201, 0.7811], ["O", 0.3734, 0.1713, 0.849], ["Ge", 0.1625, 0.722, 0.6659], ["N", 0.0242, 0.6012, 0.8844], ["O", 0.907, 0.5876, 0.8157], ["O", 0.5718, 0.5256, 0.8689], ["O", 0.577, 0.476, 0.66], ["O", 0.4407, 0.6398, 0.9208], ["O", 0.5699, 0.0462, 0.8764], ["O", 0.433, 0.8623, 0.6202], ["Ge", 0.0033, 0.9401, 0.9443], ["O", 0.3797, 0.3799, 0.8908], ["O", 0.5932, 0.0332, 0.9596], ["Hf", 0.6034, 0.676, 0.8957], ["O", 0.5025, 0.2577, 0.6349], ["O", 0.8931, 0.2492, 0.7955], ["O", 0.3603, 0.8665, 0.4785], ["O", 0.0559, 0.4627, 0.4983], ["O", 0.4378, 0.6315, 0.6424], ["O", 0.6194, 0.2693, 0.4841], ["O", 0.0048, 0.7895, 0.9398], ["O", 0.076, 0.3891, 0.8118], ["O", 0.4958, 0.671, 0.72], ["O", 0.5241, 0.0389, 0.5013], ["Ge", 0.9147, 0.9392, 0.8539], ["Ge", 0.3561, 0.1016, 0.7211], ["Hf", 0.7055, 0.4342, 0.6992], ["O", 0.3676, 0.3911, 0.4663], ["Hf", 0.029, 0.2338, 0.8374], ["Hf", 0.261, 0.9625, 0.6085], ["O", 0.001, 0.0217, 0.5096], ["O", 0.4278, 0.9426, 0.8323], ["O", 0.4014, 0.8776, 0.9835], ["O", 0.0977, 0.4553, 0.7291], ["Ge", 0.5569, 0.5595, 0.6161], ["N", 0.1367, 0.0113, 0.9523], ["Ge", 0.9038, 0.6722, 0.8621], ["O", 0.2546, 0.2574, 0.514], ["O", 0.2902, 0.6751, 0.4988], ["O", 0.1279, 0.1375, 0.4676], ["Hf", 0.9743, 0.9406, 0.6712]]}, "definitions": "The barrier for holes is the channel's valence edge less the insulator's, and that for electrons is the insulator's conduction edge less the channel's. By our own rule, the glass's valence edge passes over one filled level for every 20 anions, which in oxides usually puts it 0.2 to 0.7 eV under the highest, and with nitrogen can put it further. Its conduction edge passes over up to as many empty levels that are spread over fewer than ten atoms.", "run_times": ["r²SCAN and HSE06 on the channel's crystal in our DFT code (8 atoms): 28 s on 16 vCPUs (AMD EPYC).", "melt, quench and vibrations of the glass with PET-MAD, 6 runs (116 atoms): 2,108 to 3,482 s each on 4 vCPUs (AMD EPYC).", "r²SCAN relaxation of the glass in our DFT code, 6 runs (116 atoms): 373 to 1,327 s each on 16 vCPUs (AMD EPYC, Intel Xeon).", "levels of the glass in our DFT code, once with HSE06 and twice with dielectric-dependent PBE0, 6 runs (116 atoms): 605 to 1,160 s each on 16 vCPUs (AMD EPYC, Intel Xeon).", "melt and quench of the insulator on the channel with PET-MAD, 10 runs (253 atoms): 965 to 2,109 s each on 16 vCPUs (AMD EPYC).", "r²SCAN relaxation of the stack in our DFT code, 10 runs (253 atoms): 334 to 861 s each on 16 vCPUs (AMD EPYC, Intel Xeon)."]}